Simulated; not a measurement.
{"property": "binding of a point defect to a dislocation", "host": "InP", "host_structure": "zinc-blende", "dislocation": "90° Shockley partial", "burgers_vector": "1/6⟨112⟩, 2.41 Å long", "line": "⟨110⟩", "glide_plane": "{111}", "core": "P core", "form": "glide set, with the double-period reconstruction", "defect": "In in place of P", "series": ["Substitutes for P, and its vacancy, at the 90° Shockley partial (P core; double period) in InP, by defect", "In in place of P at the dislocations of InP, by dislocation"], "definition": "The defect's energy in the perfect crystal less that at its best place found at the core, each over the same cell without it, so that a positive value means attraction. The defect is defined by the atoms added and removed, and may take any shape. The main value has the Fermi level at the middle of each method's own gap, and on each side the charge that HSE06 makes stable there, among those found. The cores' own bands keep their filling.", "cell": "A periodic cell of 576 atoms, 16.7 Å long along the line, has two straight dislocations of opposite sign, joined by a ribbon of intrinsic stacking fault. Each lies 20 Å from the nearest other, and the cell was strained to cancel its mean stress, except along the line. The two cores are chemically unlike, and can carry opposite charges, which shifts each one's electrostatic potential. One dislocation takes the defect.", "method": "Plane-wave PAW DFT in our DFT code, at 0 K, with no vibrations or spin–orbit coupling. Every run has a cutoff of 330 eV (the middle of its fade, and below the program's default for many elements) and Gaussian smearing of 0.01 eV. r²SCAN relaxed the structures, at its own lattice. The values in HSE06 and a dielectric-dependent r²SCAN hybrid (10.3% exact exchange, which is 1/ε∞ in r²SCAN) are single points on those. Each supercell's energy follows our DFT code's search for lower electronic states, magnetic ones included. The reference is a perfect supercell of 576 atoms with the same length along the line. Forces are under 0.02 eV/Å, at the k-point (¼, ¼, ¼). Charged cells have Kumagai and Oba's correction, with r²SCAN's static permittivity (a mean of 12.7), and the two cells are aligned by the potential at the atoms farthest from the cores. A charge counts only where our own test finds its carriers bound to the defect, and not spread through the cell or along a core. A carrier that only a hybrid's own relaxation would trap is missed.", "search": "At the core the learned potential PET-MAD made 66 relaxations, from unlike sites and from random leaps. At each charge of the main search another learned potential relaxed 46 starts. DFT relaxed 23 structures: the lowest of those and some sites picked for their strain or bonding, and at other charges its own lowest and some with a bond opened. The perfect crystal was searched likewise, with 19 in DFT.", "known_errors": "This kind of calculation missed its small check against measurements. In Si, r²SCAN binds neutral O 44% and neutral B 90% more strongly than measured, and neutral Au 53% more weakly, though measurements average over sites. A weaker check of sites, mostly against images of nitride alloys, passed with 9 of 10: in eight cases in GaN, AlN and diamond (four from one experiment) r²SCAN puts the solute on the observed side of the core, as its size alone would, and in GaN it picks the dislocation that gathers more Al, but not the one that gathers more Mg. Binding energies in other hosts, and the charge levels, are unchecked. In 15 repeats, a cell with 1.8 times the atoms changed r²SCAN's binding by 0.025 eV (3%) on average, and by up to 0.08 eV (20%) for a charged dopant in GaAs. In 5, a longer line changed it by 0.016 eV (1%) on average. In 29 random cases, two searches from different seeds, one twice as wide and neither with exchanges of atoms, gave main values within 0.05 eV in 25. For a vacancy and an interstitial in SiC they differed by 0.6 and 0.7 eV (19 and 66%). In 6 cases the energy at some charge differed by over 0.1 eV, so the other charges and the levels are less sure. On 67 bindings in 14 semiconductors, r²SCAN in VASP differed by 0.024 eV (2%) on average, and at most by 0.18 eV (43%), for Cu in InP. That leaves out five in which VASP ended in another spin state, and those in which it gave no value. In 58 tests of r²SCAN, PBEsol and RPBE on small cells, these settings gave forces within 0.5% of those at 600 eV with the default cores.", "charge": {"at_the_core": 0, "in_the_perfect_crystal": 1}, "binding_energy_eV": {"r²SCAN": 2.05, "HSE06": 2.14, "dielectric-dependent r²SCAN hybrid": 2.14}, "agreement": "All find attraction. They span 0.09 eV, or 4% of their mean size.", "by_charge": {"+3": {"r²SCAN at the core": "not calculated", "r²SCAN in the perfect crystal": "4 In at 2.85–3.06 Å, 1.0 μB, and metastable, as freeing carriers to a band gains 0.23 eV"}, "+2": {"r²SCAN at the core": "changes the other dislocation's bonds, probably by passing carriers to it", "r²SCAN in the perfect crystal": "4 In at 2.85–3.12 Å, 2.0 μB"}, "+1": {"r²SCAN at the core": "not calculated", "r²SCAN in the perfect crystal": "4 In at 2.83 Å, 3.0 μB"}, "0": {"r²SCAN at the core": "2 P + 2 In at 2.55–2.79 Å, 0.0 μB", "r²SCAN in the perfect crystal": "4 In at 2.74–2.77 Å, 2.0 μB", "binding_eV": {"r²SCAN": 2.03, "HSE06": 2.19}}, "−1": {"r²SCAN at the core": "1 P + 3 In at 2.53–2.89 Å, 1.0 μB", "r²SCAN in the perfect crystal": "4 In at 2.68–2.71 Å, 1.0 μB", "binding_eV": {"r²SCAN": 2.12, "HSE06": 2.18}}, "−2": {"r²SCAN at the core": "1 P + 3 In at 2.55–2.74 Å, 0.0 μB", "r²SCAN in the perfect crystal": "4 In at 2.64–2.65 Å, 0.0 μB", "binding_eV": {"r²SCAN": 2.31, "HSE06": 2.36}}}, "charge_levels": {"about": "Transitions between the charges that count, in eV above the perfect crystal's valence edge, so with no shallow, hydrogen-like ones. HSE06 has only the charges that r²SCAN makes stable in or near its gap, at the core or in the crystal. The core's are given only within the window in which the clean core stays neutral, as judged by the clean array's bands and by opening a bond to trap two carriers. Here it's narrowed by a deeper trap, which separate runs found by relaxing a guest's charged form without the guest.", "r²SCAN": {"crystal's_gap": 1.03, "in_the_perfect_crystal": {"+1/0": 0.49, "0/−1": 0.75}, "window": [0.49, 0.97], "at_the_core": {"0/−1": 0.66, "−1/−2": 0.88}, "binding_eV_with_the_Fermi_level_at_the_window's_ends": [2.03, 2.21]}, "HSE06": {"crystal's_gap": 1.36, "in_the_perfect_crystal": {"+2/+1": 0.18, "+1/0": 0.73, "0/−1": 0.97, "−1/−2": 1.29}, "window": [0.55, 1.23], "at_the_core": {"0/−1": 0.99, "−1/−2": 1.11}, "binding_eV_with_the_Fermi_level_at_the_window's_ends": [2.01, 2.3]}}, "by_place": {"about": "r²SCAN's binding at each unlike place that it relaxed, with the charge 0 there and in the perfect crystal.", "columns": ["x from the core's middle (Å)", "y", "the clean site's volume (% over the crystal's)", "nearest atoms", "binding (eV)"], "rows": [[1.0, 0.8, -5.8, "2 P + 2 In at 2.55–2.79 Å, with 0 μB, for 2 in the crystal", 2.03], [1.1, 0.0, -5.8, "1 P + 2 In at 2.51–2.89 Å, with 0 μB, for 2 in the crystal", 1.95], [-0.8, 0.0, -4.6, "1 P + 2 In at 2.52–2.84 Å, with 0 μB, for 2 in the crystal", 1.8], [0.0, 3.4, 5.4, "4 In at 2.76–2.85 Å, with 0 μB, for 2 in the crystal", 1.02], [-2.4, -3.8, -5.9, "4 In at 2.64–2.85 Å, with 0 μB, for 2 in the crystal", 0.04], [-9.6, 10.3, 0.1, "4 In at 2.73–2.78 Å", 0.02, "between the dislocations"]]}, "structures_in_r²SCAN": {"about": "Of the main states. Atoms are given in Å from the guest, with z along the line, and at the core y normal to {111}. The crystal's nearest neighbours are 2.56 Å apart. A Löwdin charge depends on its basis, and suits only a comparison of the two places.", "clean_core": {"period_ang": 8.35, "in_8.35_ang_of_line": {"rings_of_3_4_5_or_7_atoms": {"5": 4, "7": 8}, "atoms_without_their_four_usual_neighbours": {"P bonded to 3 In and 1 P": 4}}, "shortest_and_longest_bonds_ang": {"In–P": [2.49, 2.71], "P–P": [2.24, 2.24]}, "least_and_greatest_bond_angle_deg": [92, 133]}, "at_the_core": {"ang_from_the_core's_middle": 1.3, "side": "away from the extra half-plane (stretched)", "clean_site's_Voronoi_volume_percent_over_the_crystal's": -5.8, "clean_site's_neighbours": {"In": 3, "P": 1}, "electron's_potential_energy_at_the_clean_site_over_the_far_atoms'_eV": -0.92, "nearest_atoms": "2 P + 2 In at 2.55–2.79 Å", "ang_off_its_site": 1.02, "host_atoms_that_moved_over_0.3_bonds": 1, "Lowdin_charge_e": 0.03, "moment_added_to_the_cell_muB": 0.0, "atoms": ["In 0.00 0.00 0.00", "P 2.32 -0.77 0.73", "In -1.88 -0.70 1.76", "P -0.73 2.47 0.83", "In -0.21 0.11 -2.78", "In 3.45 0.09 -1.38", "In 1.67 3.46 0.83", "In -0.97 -3.78 -1.01", "P 2.14 -0.82 -3.39", "P 2.94 2.62 -1.27", "In -2.01 3.43 -1.20", "In 2.53 -3.31 0.89", "P -0.75 2.60 -3.29", "P 0.15 -4.18 1.18", "In 3.31 0.15 2.87", "P -4.21 -0.97 0.90"]}, "in_the_perfect_crystal": {"nearest_atoms": "4 In at 2.83 Å", "ang_off_its_site": 0.01, "host_atoms_that_moved_over_0.3_bonds": 0, "Lowdin_charge_e": -0.04, "moment_added_to_the_cell_muB": 3.0, "guest's_Hirshfeld_moment_muB": 0.8, "charge_correction_eV": 0.05, "atoms": ["In 0.00 0.00 0.00", "In -0.01 -2.83 0.00", "In -1.34 0.95 2.31", "In -1.35 0.95 -2.31", "In 2.67 0.95 0.00", "P 0.01 0.00 4.23", "P 0.01 0.00 -4.23", "P 3.66 0.00 -2.13", "P 1.23 -3.45 2.13", "P 1.23 -3.45 -2.13", "P 3.67 0.00 2.13", "P 2.43 3.47 0.00", "P -2.46 -3.45 0.00", "P -3.68 0.00 2.11", "P -1.23 3.48 -2.11", "P -1.22 3.48 2.11", "P -3.69 0.00 -2.11"]}}, "run_times": ["r²SCAN relaxation of the host alone in the dipole's cell, with a search for lower electronic states, in our DFT code (576 atoms): 53 s on one H100.", "a search of a defect's sites and shapes, with the learned potential PET-MAD, 2 runs (576 atoms): 255 to 276 s each on 16 vCPUs (AMD EPYC, Intel Xeon).", "r²SCAN relaxation of the defect in the dipole's cell, with a search for lower electronic states, in our DFT code, 23 runs (576 atoms): 52 to 772 s each on one H100.", "relaxations with a learned potential, and not DFT, 10 runs (576 atoms): 4 to 12 s each on one shared H100.", "r²SCAN relaxation of the host after the guest has left, in the dipole's cell, with a search for lower electronic states, in our DFT code (576 atoms): 62 s on one H100.", "HSE06 single point of the defect in the dipole's cell, with a search for lower electronic states, in our DFT code, 3 runs (576 atoms): 123 to 127 s each on one H100.", "HSE06 single point of the host alone in the dipole's cell, with a search for lower electronic states, in our DFT code (576 atoms): 114 s on one H100.", "r²SCAN relaxation of carriers that the clean core traps, in the dipole's cell, with a search for lower electronic states, in our DFT code (576 atoms): 789 s on one H100.", "r²SCAN relaxation of carriers that the clean core traps, in the dipole's cell, with a search for lower electronic states, in our DFT code (576 atoms): 63 s on one H200.", "HSE06 single point of carriers that the clean core traps, in the dipole's cell, with a search for lower electronic states, in our DFT code (576 atoms): 121 s on one H100.", "dielectric-dependent r²SCAN hybrid single point of the defect in the dipole's cell, with a search for lower electronic states, in our DFT code (576 atoms): 155 s on one H100.", "dielectric-dependent r²SCAN hybrid single point of the host alone in the dipole's cell, with a search for lower electronic states, in our DFT code (576 atoms): 139 s on one H200.", "r²SCAN relaxation of the host alone in the perfect supercell, with a search for lower electronic states, in our DFT code (576 atoms): 46 s on one H100.", "r²SCAN relaxation of the defect in the perfect supercell, with a search for lower electronic states, in our DFT code, 13 runs (576 atoms): 78 to 711 s each on one H200.", "r²SCAN relaxation of the defect in the perfect supercell, with a search for lower electronic states, in our DFT code, 6 runs (576 atoms): 54 to 190 s each on one H100.", "HSE06 single point of the defect in the perfect supercell, with a search for lower electronic states, in our DFT code, 2 runs (576 atoms): 122 to 138 s each on one H200.", "HSE06 single point of the host alone in the perfect supercell, with a search for lower electronic states, in our DFT code (576 atoms): 111 s on one H200.", "HSE06 single point of the defect in the perfect supercell, with a search for lower electronic states, in our DFT code, 4 runs (576 atoms): 115 to 144 s each on one H100.", "dielectric-dependent r²SCAN hybrid single point of the defect in the perfect supercell, with a search for lower electronic states, in our DFT code (576 atoms): 154 s on one H100.", "dielectric-dependent r²SCAN hybrid single point of the host alone in the perfect supercell, with a search for lower electronic states, in our DFT code (576 atoms): 148 s on one H200."]}